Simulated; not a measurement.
{"formula": "ScMg6Zr", "space_group": "P4/mmm", "property": "electric field gradients and quadrupole couplings", "method": {"name": "r²SCAN", "program": "dft", "known_error": "In our tests on 74 crystals, none a known magnet or with a U, 83 quadrupole couplings lay typically 10% from the measured ones, but small ones can be far off, and in four salts with nearly degenerate d orbitals Fe's Mössbauer splittings were mostly 1.6 to 3 times too large."}, "notes": ["The gradients are for atoms at rest. Vzz is the tensor's principal value of largest size. A coupling is the size of eQVzz/h, for the isotope's tabulated quadrupole moment Q (Stone, IAEA, INDC(NDS)-0833, 2021). A site's number counts its element's sites in the structure's order.", "The gradients are those of the magnetic state, whose order, uneven filling of the orbitals or slight distortion can give a site a gradient or an asymmetry that the structure's symmetry forbids. Where it makes a site's atoms differ, the largest is given. An NQR line leaves out the hyperfine field of that order, which would split it.", "The remaining notes are on the crystal's structure and ground state.", "r²SCAN can give a metal moments that are too large, or that the real one lacks, and can choose the wrong order."], "caution": "Some of these results are doubtful; see the notes after them.", "values": {"sites": {"Sc": {"Vzz_1e21_V_per_m2": 0.23, "asymmetry": 0.0, "Vzz_axis": "along c", "isotope": "45Sc", "quadrupole_coupling_size_MHz": 1.23, "highest_NQR_line_MHz": 0.264}, "Mg1": {"Vzz_1e21_V_per_m2": 0.92, "asymmetry": 0.0, "isotope": "25Mg", "quadrupole_coupling_size_MHz": 4.43, "highest_NQR_line_MHz": 1.33}, "Mg2": {"Vzz_1e21_V_per_m2": 1.44, "asymmetry": 0.0, "isotope": "25Mg", "quadrupole_coupling_size_MHz": 6.93, "highest_NQR_line_MHz": 2.08}, "Mg3": {"Vzz_1e21_V_per_m2": 1.03, "asymmetry": 0.17, "isotope": "25Mg", "quadrupole_coupling_size_MHz": 4.97, "highest_NQR_line_MHz": 1.48}, "Zr": {"Vzz_1e21_V_per_m2": -1.8, "asymmetry": 0.0, "isotope": "91Zr", "quadrupole_coupling_size_MHz": 7.67, "highest_NQR_line_MHz": 2.3}}}, "structure": {"cell": {"a": 4.505, "c": 8.868}, "sites": [["Sc", "1a", 0, 0, 0], ["Mg", "1c", 0.5, 0.5, 0], ["Mg", "1d", 0.5, 0.5, 0.5], ["Mg", "4i", 0, 0.5, 0.251], ["Zr", "1b", 0, 0, 0.5]], "relaxed_in": "r²SCAN", "starting_structure": "a calculated one from the Alexandria database"}, "ground_state": {"method": "r²SCAN", "program": "dft", "energy_above_hull_meV_per_atom": 10, "magnetic_order": "antiferromagnetic"}, "notes_on_the_results": {"notes": ["At Mg1, Mg2, Mg3 and Zr, a coarser mesh of k-points may change the gradient by up to a quarter, or by 0.04 × 10²¹ V/m² where it is small."]}, "run_times": {"this_property": ["r²SCAN single point with electric field gradients, 2 runs (16 atoms, spin-polarised): 23 s (256 k-points) and 32 s (490 k-points) on 16 vCPUs (AMD EPYC)."]}}